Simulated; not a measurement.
{"formula": "Ti5Mn4Rh", "space_group": "P4/mmm", "property": "plasma frequency and Fermi velocity", "method": {"name": "r²SCAN", "program": "The DFT code and BoltzTraP2 26.3.1", "known_error": "In our tests on 28 metals, its plasma frequencies missed the measured ones by 13% in the median and were mostly too high, most of all in the magnets Fe and FeSn, at 1.7 and 2.6 times the measured."}, "notes": ["BoltzTraP2 interpolated the bands from 1380 irreducible k-points. The sums over the Fermi surface are at 300 K, without spin–orbit coupling. The plasma frequency is Drude's, unscreened. All electrons are taken to have one mean free path λ, which isn't calculated. Correlations that make electrons heavier are left out.", "These are the figures of the magnetic order that is given, and can change much with that order.", "The remaining notes are on the crystal's structure and ground state.", "r²SCAN can give a metal moments that are too large, or that the real one lacks, and can choose the wrong order."], "caution": "The crystal's structure or ground state is in some doubt; see the notes after the results.", "structure": {"cell": {"a": 3.01, "c": 15.162}, "sites": [["Ti", "1a", 0, 0, 0], ["Ti", "2g", 0, 0, 0.204], ["Ti", "2g", 0, 0, 0.3931], ["Mn", "2h", 0.5, 0.5, 0.0998], ["Mn", "2h", 0.5, 0.5, 0.3001], ["Rh", "1d", 0.5, 0.5, 0.5]], "relaxed_in": "r²SCAN", "starting_structure": "a calculated one from the Open Quantum Materials Database"}, "values": {"plasma_frequency_eV": 3.36, "rms_fermi_velocity_1e5_m_per_s": 2.93, "resistivity_times_mean_free_path_1e-16_ohm_m2": 14.5, "lowest_plasma_frequency_eV": 1.59, "highest_plasma_frequency_eV": 3.95, "resistivity_times_mean_free_path_along_best_axis_1e-16_ohm_m2": 10.4, "resistivity_times_mean_free_path_along_worst_axis_1e-16_ohm_m2": 64.8}, "ground_state": {"method": "r²SCAN", "program": "dft", "energy_above_hull_meV_per_atom": 4, "magnetic_order": "antiferromagnetic", "kind_of_order_is_decided_in_this_method": false}, "notes_on_the_results": {"notes": ["The plasma frequency is 3.95 eV in the ab plane and 1.59 along c, with a root mean square of 3.36. On their own k-mesh, these sums have 0.69 states per eV and atom at the Fermi level.", "The resistivity times λ is 10.4 × 10⁻¹⁶ Ω m² in the ab plane and 64.8 along c, with a harmonic mean of 14.5.", "The remaining notes are on the crystal's structure and ground state.", "The magnetic order is undecided, since the lowest states are too close to rank with confidence."]}, "run_times": {"this_property": ["r²SCAN single point with band energies, 14 runs (20 atoms, 338 k-points, spin-polarised): from 52 s (bands at 45 k-points) to 2.3 min (bands at 320 k-points) on 16 vCPUs (AMD EPYC), summing to 23 min.", "BoltzTraP2, band interpolation and Boltzmann transport, 5 runs (20 atoms, 34 bands): from 5 s (45 irreducible k-points) to 31 s (1,380 irreducible k-points) on 4 vCPUs (AMD EPYC), summing to 61 s.", "Together these used 6.3 vCPU-hours."]}}